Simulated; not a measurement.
{"formula": "Ba4Mn3O10", "space_group": "Cmce", "property": "surface energy and band edges", "of": {"face": "(0 2 1)", "terminations": ["half a plane of O, with BaO at 0.25 Å beneath it as cut", "half a plane of O, with O at 0.70 Å beneath it as cut"]}, "method": {"name": "r²SCAN+U (U = 1.7 eV on Mn) on a slab", "program": "dft"}, "notes": ["The cut leaves half of one plane on each side, and a face that ends in a whole plane can have very different values.", "The cut breaks 24.5 Ba–O (2.63 to 3.10 Å) and 4.9 Mn–O (1.81 to 2.06 Å) bonds per nm², for the two new faces together.", "The slab's two sides differ, so its energy and stress are their means, and any pair of numbers is in the order of the terminations.", "With a U, the d or f electrons at a face may have several states, and no other was sought.", "The slab is bare and stoichiometric. A learned potential (PET-OMat) chose its cut.", "The remaining notes are on the crystal's structure and ground state.", "In our tests on oxides, the gap in r²SCAN with a U missed measured ones by 0.5 eV on average, and was about as often too wide as too narrow.", "r²SCAN+U can choose the wrong magnetic order, or give one to a crystal that really has none."], "caution": "Some of these results are doubtful; see the notes after them.", "values": {"mean_surface_energy_J_per_m2": null, "ionisation_energy_eV": null, "electron_affinity_eV": null}, "structure": {"cell": {"a": 5.692, "b": 13.131, "c": 12.782}, "sites": [["Ba", "8f", 0, 0.0385, 0.3587], ["Ba", "8f", 0, 0.2442, 0.111], ["Mn", "4a", 0, 0, 0], ["Mn", "8f", 0, 0.1239, 0.8472], ["O", "8e", 0.25, 0.383, 0.25], ["O", "8f", 0, 0.0331, 0.1447], ["O", "8f", 0, 0.2384, 0.3535], ["O", "16g", 0.2193, 0.1027, 0.9619]], "relaxed_in": "r²SCAN+U (U = 1.7 eV on Mn)", "starting_structure": "a calculated one from the Materials Project", "slab": {"atoms": 102, "thickness_A": 17.5, "surface_cell": {"a": 5.69, "b": 14.65, "gamma": 78.8}}}, "ground_state": {"method": "r²SCAN+U", "program": "dft", "energy_above_hull_meV_per_atom": 0, "magnetic_order": "antiferromagnetic"}, "notes_on_the_results": {"notes": ["As cut, the slab has an electric field inside, from a polar cut or from charge that passes between its sides, and it wasn't relaxed. Another termination of this face needn't have one. Such a field tilts a slab's levels, and makes its energy depend on its thickness. So its figures are unreliable, and none is given as a value.", "The remaining notes are on the crystal's structure and ground state.", "In rougher runs, whose k-points may differ, another magnetic order lies only 2.0 meV per Mn above the one that is given, and has a gap in r²SCAN+U that is about 0.3 eV narrower."], "on_the_method": {"known_error": "None applies, since it gives no value."}}, "run_times": {"this_property": ["The learned potential PET-OMat, first guess at the structure, which DFT may not use (34 atoms): 8 s on 4 vCPUs (Intel Xeon).", "The learned potential PET-OMat, screening and relaxations of candidate slabs, 4 runs: from 1.7 min (at most 96 atoms, 1 face) to 7.4 min (at most 200 atoms, 10 faces) on 16 vCPUs, summing to 14 min.", "r²SCAN+U relaxation in a fixed cell, 7 runs (spin-polarised, cell with vacuum): from 50 s (34 atoms, 9 k-points, 6 steps) to 16 min (102 atoms, 21 k-points, 7 steps) on 16 vCPUs (AMD EPYC), summing to 32 min.", "r²SCAN+U single point, 15 runs (spin-polarised): from 18 s (34 atoms, 24 k-points) to 18 min (102 atoms, 40 k-points, cell with vacuum) on 16 vCPUs, summing to 65 min.", "r²SCAN+U single point with band energies, 4 runs (spin-polarised): from 16 s (34 atoms, 24 k-points, bands at 1 k-point) to 22 min (102 atoms, 40 k-points, bands at 18 k-points, cell with vacuum) on 16 vCPUs (AMD EPYC), summing to 30 min.", "HSE06 single point with band energies (34 atoms, 24 k-points, bands at 1 k-point, spin-polarised): 72 s on 32 vCPUs (AMD EPYC).", "HSE06 single point, 2 runs (spin-polarised, cell with vacuum): 2.1 min (34 atoms, 6 k-points) and 3.8 min (68 atoms, 3 k-points) on 16 vCPUs (AMD EPYC).", "Together these used 40 vCPU-hours.", "These runs were for 4 cuts of its faces together."]}}